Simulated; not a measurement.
{"title": "A matched pair for the selective deposition of Mo: MoCl₅, with no inhibitor, on W₂N(001) and on SiO₂", "precursor": "MoCl₅ [molybdenum pentachloride]", "co-reactant": "H₂ [hydrogen]", "series": ["Selective deposition: MoCl₅ [molybdenum pentachloride], with no inhibitor, on two surfaces. The first is each member in turn, and the second is amorphous SiO₂ with 4.1 OH per nm²", "Selective deposition: each precursor, with no inhibitor, on two surfaces. The first is bare tetragonal W₂N(001), of the β-Mo₂N type, and the second is amorphous SiO₂ with 4.1 OH per nm²"], "method": "Plane-wave PAW DFT, on periodic slabs. Learned potentials quenched any glass and proposed the poses and paths, and r²SCAN+rVV10 refined the lowest, so it gives the structures, bond lengths and charges. The other functionals' energies are single points on those structures, with hybrids only where the slab has a gap. A lower pose or path may exist, and only a few sorts of first reaction were searched.", "known_errors": "Such calculations failed our test of whether they predict a measured selectivity. A kinetic rule, which we fixed beforehand, turned their energies into a call of growth on one surface, on the other, or with no selectivity. It was right for 22 of 50 published cases (44%), where always saying “no selectivity” is right for 25. Of the 25 selective cases it got 6 and had 3 backwards, and it called 9 of the other 25 selective. Where all the functionals agreed it was right for 19 of 38. On 24 further cases it got 11, as does that same guess. This tests the slabs, the energies and that rule together, and says nothing of any one energy's accuracy. The simpler comparisons of rates that are given here weren't tested themselves, and neither they nor the methods' agreement should be read as a forecast of whether or where a film grows. Each surface is one small, ideal patch, which is taken to stay as it is. A rate is that of the most reactive site that was found, however scarce, so a face with few such sites can seem as reactive as one with many. Steps, grain boundaries, dirt, later reactions, the precursor's decomposition in the gas and the growth of nuclei are left out, so a ratio of first steps' rates isn't a film's selectivity. This method's transition states missed our check against measurements: r²SCAN+rVV10 put 18 of 19, mostly of small molecules on silicon and metals, lower against the gas than experiments do, and was off by 0.38 eV on average (76% of their mean size, or 3.7 decades in a rate at 250 °C), and rev-vdW-DF2 by 0.30 eV (59%). A second check judged r²SCAN+rVV10's mean errors by pass marks that we fixed beforehand. Its measurements are mostly of small molecules, and its desorptions mostly of weakly bound ones, near 200 K. The 55 free-energy barriers to desorption from metals were 22% off, mostly too high, which passes, but is no better than guessing one value for all (rev-vdW-DF2 was 30% off, mostly too low, and misses). Without Au and Ag r²SCAN+rVV10's error is 32%, which would miss. The 31 on bare oxides and graphite were 18% off, which passes (rev-vdW-DF2 was 29% off, and misses). The 20 prefactors of desorption were 1.5 decades off, mostly too high, which only just passes, but is no better than guessing one value for all. The 16 free-energy barriers to a first reaction on metals were 26% off, mostly too low, which misses (rev-vdW-DF2 was 26% off, mostly too low, and misses). The 14 free-energy barriers to a layer's decomposition on metals were 51% off, mostly too high, which misses, and is no better than guessing one value for all (rev-vdW-DF2 was 50% off, and misses). The worst was four times too high, in a perfect layer that left its fragments no free site, and 3 more layers gave no value. The 10 chances that a precursor reacts at a collision were 4.2 decades off, too high in 8, which misses, and is no better than guessing one value for all (rev-vdW-DF2 was 4.0 decades off, too high in 8, and misses). About half of those references are our estimates from the dose that saturates a face, whereas the calculation is for its best site. The 12 chances that H₂ or CH₄ reacts at a collision with a metal were 1.6 decades off, too high in 12, which passes (rev-vdW-DF2 was 1.0 decades off, too high in 10, and passes). The 43 full layers' densities were 27% off, which misses. On metals the outcome was right for 42 of 43 molecules that react on heating, and 18 of 27 that leave whole, which misses. Another 5 of its slowest cases hadn't ended. No rate was checked for a precursor of Mo, Ru or Hf, on a native oxide, or for any precursor on a layer. The W₂N(001) slab isn't in its lowest form. The values here count from the slab as it was prepared, unless they say otherwise. The SiO₂ slab isn't in its lowest form. The values here count from the slab as it was prepared, unless they say otherwise.", "definitions": "Energies are electronic ones, in eV, with no zero-point term. A binding energy, a top and a reaction energy count from the surface and the molecule apart, and are negative where they lie lower. A reaction's top is its highest saddle, or what stands in for one, and its products may lie higher still. Its barrier is that top above the whole molecule's bound state, as it's given. No barrier was searched between that state and the gas or a path's start, so the desorption barrier is taken as the binding's size. A reaction's values are those of the site where its path was followed, and its product may lie lower at another. A table of the fastest reaction's rates takes each method's own fastest at each temperature. A star marks what is bound to the surface, and ·H a molecule or ligand that has taken up a hydrogen.", "rates": {"about": "Rates are by transition-state theory, from each named method's energies on r²SCAN+rVV10's structures, with a value for each temperature. The spread is the range of the methods' logarithms. rev-vdW-DF2 and optB88-vdW are close kin, so their agreement shows little. Gases are ideal, with their translation, rigid rotation, symmetry number and spin. Calculated vibrations are r²SCAN+rVV10's harmonic ones, of the whole molecule and of the surface's light atoms that it engages. A small imaginary one counts as real, and any under 50 cm⁻¹ is raised to that. Estimated vibrations come from a rule of ours, which turns a gas's rigid motions into soft vibrations and is fitted to calculated ones, so their prefactors are only typical ones. On 919 calculated states, most of them outside that fit, it misses the free energy's thermal part by 12% on average (about 13-fold in a rate at 280 °C), and by far more with bulky ligands, so it's shifted to match a like calculated state where there is one. Where H₂ meets a precursor's fragment, the estimate for a top or an added product is instead the median of the like calculated ones, which misses those by 7% on average. Every site is taken to cover 0.2 nm², to match the calculated one, to ignore its neighbours and to trap each molecule that strikes it while it's empty. Desorption follows from that by detailed balance. “At once” marks a constant over kT/h, about 10¹³ s⁻¹, where this theory fails and no spread is given. A reaction's rate is how fast an unreacted site is converted for good, if that were its only reaction. A product can fall back until its by-product leaves, or until a further step uses it up, which is assumed to take a second. Only the time that a site spends unreacted is counted, so a rate can exceed that step's. An H atom that splits off an arriving molecule on a metal is assumed not to return. The rate includes the wait for a molecule, so it can't exceed the collisions, and methods that all reach that limit may still differ on the barrier. Tunnelling, other conformers and a weakly bound molecule's free gliding are left out, so the spread isn't the whole error. These are single steps on an ideal face, and not rates of growth.", "celsius": [250, 400, 550], "pressures_Pa": {"precursor": 10, "co-reactant": 100}}, "surfaces": {"W₂N(001)": {"is": "bare tetragonal W₂N(001), of the β-Mo₂N type", "note": "This ordered crystal is a model of the cubic phase, whose N atoms are disordered.", "work_function_eV": {"r²SCAN+rVV10": 3.89}}, "SiO₂": {"is": "amorphous SiO₂ with 4.1 OH per nm²", "note": "This is one patch of 1.5 nm² of one glass, whose sites differ from each other and from other patches'. It has strained small rings, and hollows about 5 Å deep.", "slab's_band_edges_from_the_vacuum_eV": {"r²SCAN+rVV10": {"highest_filled": -8.15, "lowest_empty": -1.93}, "HSE06-D3(BJ)": {"highest_filled": -9.09, "lowest_empty": -1.75}}}}, "precursor_on_the_clean_surfaces": {"W₂N(001)": {"cell": "1.46 nm², 96 atoms before the gas, 3×3 k-points and 510 eV", "whole_molecule": {"held_by": "4 bonds between its Cl and the face's W", "shortest_distances_Å": {"its Cl to the face's W": 2.41}, "its_most_stretched_bond": "Mo–Cl, by 11%", "bader_charge_of_the_bound_molecule_e": -1.58, "binding_energy_eV": {"r²SCAN+rVV10": -8.21, "rev-vdW-DF2": -7.15, "optB88-vdW": -7.12, "spread": "1.09 eV (13%)"}, "vibrations": "calculated", "desorption": {"log10_prefactor_per_second_at_400_C": 19.4, "log10_rate_constant_per_second": {"r²SCAN+rVV10": [-58.4, -41.0, -30.0], "rev-vdW-DF2": [-48.2, -33.1, -23.6], "optB88-vdW": [-47.9, -32.8, -23.4], "spread": [10.5, 8.2, 6.6]}}}, "fastest_reaction_by_r²SCAN+rVV10_at_400_C": {"equation": "MoCl₅ → MoCl₃* + Cl* + Cl*, in which further bonds part too", "doubts": ["Some of these results are doubtful; see the notes after them."], "sort": "scission of its Mo–Cl bond", "lengths_at_its_top_Å": {"Mo–Cl, parting": 3.08}, "bader_charge_of_the_gas's_atoms_at_its_end_e": -2.05, "barrier_eV": {"r²SCAN+rVV10": 0.39, "rev-vdW-DF2": 0.38, "optB88-vdW": 0.38, "spread": "0.01 eV (3%)"}, "top_eV": {"r²SCAN+rVV10": -7.82, "rev-vdW-DF2": -6.77, "optB88-vdW": -6.74, "spread": "1.08 eV (14%)"}, "reaction_energy_eV": {"r²SCAN+rVV10": -8.47, "rev-vdW-DF2": -7.48, "optB88-vdW": -7.43, "spread": "1.04 eV (12%)"}, "vibrations": "calculated", "log10_prefactor_per_second_at_400_C": 13.0, "notes_on_the_results": {"doubts": ["By r²SCAN+rVV10 at 400 °C its product mostly falls back, so its rate rests on the assumed further step, and would be higher if that is quicker, as when its parts move apart on the metal or one of them desorbs.", "Bonds other than its own changed too, and the energies include that.", "Its reaction energy is that of a lower form of the product, to which no way was calculated."]}}, "log10_rate_of_the_fastest_reaction_per_site_per_second": {"r²SCAN+rVV10": [3.1, 2.6, 2.2], "rev-vdW-DF2": [3.6, 3.0, 2.6], "optB88-vdW": [3.6, 3.0, 2.6], "spread": [0.5, 0.4, 0.4]}, "other_reactions": [{"equation": "MoCl₅ → MoCl₄* + Cl*", "doubts": ["Some of these results are doubtful; see the notes after them."], "r²SCAN+rVV10": {"reaction_energy_eV": -8.01}, "notes_on_the_results": {"doubts": ["No barrier was found.", "At 400 °C its product mostly falls back.", "Its reaction energy is that of a lower form of the product, to which no way was calculated."]}}]}, "SiO₂": {"cell": "1.45 nm², 101 atoms before the gas, 1×1 k-points and 540 eV", "whole_molecule": {"held_by": "1 bond between its Mo and the face's O and 1 hydrogen bond between its Cl and the face's H", "shortest_distances_Å": {"its Mo to the face's O": 2.28, "its Cl to the face's H": 2.11}, "bader_charge_of_the_bound_molecule_e": -0.04, "binding_energy_eV": {"r²SCAN+rVV10": -1.08, "rev-vdW-DF2": -0.9, "optB88-vdW": -1.18, "HSE06-D3(BJ)": -1.15, "spread": "0.28 eV (26%)"}, "vibrations": "calculated", "desorption": {"log10_prefactor_per_second_at_400_C": 17.6, "log10_rate_constant_per_second": {"r²SCAN+rVV10": [8.3, 10.4, 11.7], "rev-vdW-DF2": [10.0, 11.7, 12.8], "optB88-vdW": [7.4, 9.7, 11.1], "HSE06-D3(BJ)": [7.6, 9.9, 11.3], "spread": [2.6, 2.0, 1.7]}}}, "fastest_reaction_by_r²SCAN+rVV10_at_400_C": {"equation": "O–H* + MoCl₅ → O–MoCl₄* + HCl", "doubts": ["Some of these results are doubtful; see the notes after them."], "sort": "exchange of its Cl with the face's O–H", "lengths_at_its_top_Å": {"O–H, parting": 1.83, "H–Cl, forming": 1.31, "Mo–O, forming": 1.96}, "barrier_eV": {"r²SCAN+rVV10": 0.66, "rev-vdW-DF2": 0.6, "optB88-vdW": 0.56, "HSE06-D3(BJ)": 0.64, "spread": "0.10 eV (15%)"}, "reaction_energy_with_the_by_product_in_the_gas_eV": {"r²SCAN+rVV10": -0.2, "rev-vdW-DF2": -0.15, "optB88-vdW": -0.4, "HSE06-D3(BJ)": -0.35, "spread": "0.25 eV (125%)"}, "the_same_with_the_product_settled_to_a_lower_form_which_the_rates_do_not_use_eV": {"r²SCAN+rVV10": -0.67, "rev-vdW-DF2": -0.5, "optB88-vdW": -0.65, "HSE06-D3(BJ)": -0.72, "spread": "0.22 eV (33%)"}, "desorption_barrier_of_the_by_product_eV": {"r²SCAN+rVV10": 0.34, "rev-vdW-DF2": 0.31, "optB88-vdW": 0.4, "HSE06-D3(BJ)": 0.37, "spread": "0.09 eV (26%)"}, "vibrations": "calculated", "log10_prefactor_per_second_at_400_C": 13.3, "notes_on_the_results": {"doubts": ["Another proposed path, which might be lower, came to nothing in DFT."]}}, "log10_rate_of_the_fastest_reaction_per_site_per_second": {"r²SCAN+rVV10": [3.1, 2.3, 1.8], "rev-vdW-DF2": [2.2, 1.6, 1.2], "optB88-vdW": [4.1, 3.7, 3.1], "HSE06-D3(BJ)": [3.8, 3.0, 2.4], "spread": [1.9, 2.1, 1.9]}, "other_reactions": [{"equation": "MoCl₅ → MoCl₄* + Cl*", "no_result": "DFT followed it, but its top, its product or its rate was unsound, so its values are left out. As calculated it wasn't clearly faster than those that are given, though it might be."}]}}, "co_reactant_on_the_clean_surface": {"W₂N(001)": {"cell": "1.46 nm², 96 atoms before the gas, 3×3 k-points and 510 eV", "doubts": ["Some of these results are doubtful; see the notes after them."], "whole_molecule": {"held_by": "2 bonds between its H and the face's W", "shortest_distances_Å": {"its H to the face's W": 1.84}, "its_most_stretched_bond": "H–H, by 24%", "bader_charge_of_the_bound_molecule_e": -0.23, "binding_energy_eV": {"r²SCAN+rVV10": -0.83, "rev-vdW-DF2": -0.66, "optB88-vdW": -0.62, "spread": "0.21 eV (25%)"}, "vibrations": "calculated", "desorption": {"log10_prefactor_per_second_at_400_C": 15.4, "log10_rate_constant_per_second": {"r²SCAN+rVV10": [8.1, 9.8, 10.8], "rev-vdW-DF2": [9.8, 11.1, 11.9], "optB88-vdW": [10.2, 11.4, 12.1], "spread": [2.1, 1.6, 1.3]}}}, "fastest_reaction_by_r²SCAN+rVV10_at_400_C": {"equation": "H₂ → H* + H*, on the face's metal atoms", "doubts": ["Some of these results are doubtful; see the notes after them."], "sort": "scission of its H–H bond on the face's metal atoms", "lengths_at_its_top_Å": {"H–H, parting": 1.19}, "bader_charge_of_the_gas's_atoms_at_its_end_e": -0.81, "barrier_eV": {"r²SCAN+rVV10": 0.03, "rev-vdW-DF2": 0.07, "optB88-vdW": 0.07, "spread": "0.04 eV"}, "top_eV": {"r²SCAN+rVV10": -0.8, "rev-vdW-DF2": -0.59, "optB88-vdW": -0.55, "spread": "0.25 eV (31%)"}, "reaction_energy_eV": {"r²SCAN+rVV10": -1.41, "rev-vdW-DF2": -1.1, "optB88-vdW": -1.13, "spread": "0.31 eV (22%)"}, "vibrations": "calculated", "notes_on_the_results": {"doubts": ["By r²SCAN+rVV10 at 400 °C its H could return within a second, so its rate holds only if that H is carried off.", "Its reaction energy is that of a lower form of the product, to which no way was calculated."]}}, "log10_rate_of_the_fastest_reaction_per_site_per_second": {"r²SCAN+rVV10": [6.2, 6.2, 6.1], "rev-vdW-DF2": [6.2, 6.2, 6.1], "optB88-vdW": [6.2, 6.1, 6.1], "spread": [0.0, 0.1, 0.0]}, "other_reactions": [{"equation": "H₂ → H* + H*, with one H going to the face's N", "doubts": ["Some of these results are doubtful; see the notes after them."], "r²SCAN+rVV10": {"top_eV": 0.46, "reaction_energy_eV": -0.42}, "notes_on_the_results": {"doubts": ["At 400 °C its product mostly falls back.", "Its reaction energy is that of a lower form of the product, to which no way was calculated."]}}], "notes_on_the_results": {"doubts": ["The bound molecule has a bond far longer than in the gas (H–H, by 24%), so it's only loosely called whole."]}}}, "comparison": {"about": "These are calculated steps on ideal slabs, and no forecast of whether or where a film grows, even where the methods agree. A rule that we built on such steps called 22 of 50 published cases of selective deposition rightly (44%), where always saying “no selectivity” gets 25. What follows comes from the same states as the rates above. The precursor's uptake is how often an empty site gains it for at least a second. Where the bound molecule stays that long, every collision is assumed to count, less any that a calculated saddle before that state turns back. Otherwise it's the collisions times the chance of its likeliest reaction that leaves its central atom there. It has a range where a product can fall back or carry that atom off, or where the whole molecule, if it ignored its neighbours, would fill most sites but leaves within a second, as the further step that uses that state up takes a second or no time. Where r²SCAN+rVV10 has a by-product leave within that second, its calculated exit is the further step, and gives no range.", "log10_of_the_precursor's_uptake_on_W₂N(001)_over_that_on_SiO₂": {"r²SCAN+rVV10": [1.0, 1.8, 2.2], "rev-vdW-DF2": [2.0, 2.5, 2.8], "optB88-vdW": [0.0, 0.4, 1.0], "spread": [2.0, 2.1, 1.8]}, "at_400_C": "By r²SCAN+rVV10, on W₂N(001) the precursor binds by 8.2 eV and stays, and is assumed to be taken up at every collision, which is an upper limit, as any barrier on its way in is left out. On SiO₂ the precursor is taken up by reacting (O–H* + MoCl₅ → O–MoCl₄* + HCl), at about 10^2 s⁻¹. On SiO₂ that reaction may have an easier way than the one that is given, so the rate may be too low. Its calculated uptake is at least tenfold faster on W₂N(001) by r²SCAN+rVV10 and rev-vdW-DF2, but within tenfold on the two by optB88-vdW. It's over 1 s⁻¹ on both by all 3 methods."}, "run_times": {"about": "Measured hours of all the calculations that this pair draws on, most of which other records share. A card is a GPU.", "programs": ["dft", "dft", "PET-MAD-S 1.6.0", "simple-dftd3 1.7"], "r²SCAN+rVV10": {"core_hours": 2049.8}, "rev-vdW-DF2": {"core_hours": 65.4}, "optB88-vdW": {"core_hours": 63.66}, "HSE06-D3(BJ)": {"core_hours": 6.76, "card_hours": 0.06}, "ωB97M-V": {"core_hours": 2.57}, "searches, and other runs": {"core_hours": 154.54, "card_hours": 0.06}}}